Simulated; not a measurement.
{"formula": "NaBaP3O6N3H3", "space_group": "C2/m", "property": "band gap under pressure", "method": {"name": "r²SCAN, from cells of slightly less and more volume with the shape and atoms relaxed, at 0 K", "program": "dft", "known_error": "In our tests of r²SCAN on nine mostly stiff crystals without moments, the gap's dE/d ln V was on average 1.0 eV from the measured one and its dE/dP 7 meV per GPa, though a soft crystal's error per GPa can be many times that."}, "notes": ["The remaining notes are on the crystal's structure and ground state.", "The gap in r²SCAN is typically 20 to 30% too narrow, by our tests."], "structure": {"cell": {"a": 10.831, "b": 10.33, "c": 7.923, "beta": 115.48}, "sites": [["Na", "4g", 0, 0.1787, 0], ["Ba", "4i", 0.4311, 0, 0.1933], ["P", "4i", 0.1994, 0, 0.4152], ["P", "8j", 0.2061, 0.1427, 0.7409], ["O", "4i", 0.1084, 0, 0.208], ["O", "4i", 0.3512, 0, 0.4741], ["O", "8j", 0.1176, 0.2436, 0.7701], ["O", "8j", 0.1403, 0.3492, 0.1584], ["N", "4i", 0.166, 0, 0.8108], ["N", "8j", 0.1595, 0.1284, 0.5111], ["H", "4i", 0.0669, 0, 0.7951], ["H", "8j", 0.0787, 0.1831, 0.4251]], "relaxed_in": "r²SCAN", "starting_structure": "a measured one from the Crystallography Open Database"}, "values": {"gap_slope_with_pressure_meV_per_GPa": 76.5, "gap_slope_with_log_volume_eV": -3.81, "least_direct_gap_slope_with_log_volume_eV": -4.99, "hydrostatic_bulk_modulus_GPa": 49.7}, "ground_state": {"method": "r²SCAN", "program": "dft", "energy_above_hull_meV_per_atom": 0, "band_gap_eV": 5.56, "magnetic_order": "none"}, "notes_on_the_results": {"notes": ["With 2% less and more volume (steps of 0.02 in ln V), and the shape and atoms relaxed, the pressure changes by +1.05 and −0.94 GPa, which is a bulk modulus of 49.7 GPa. Each 1% of volume changes a by 0.40%, b by 0.26% and c by 0.41%, and the angles too.", "The r²SCAN gap changes by +76 meV when squeezed and by −76 meV when stretched, so dE/d ln V is −3.81 eV and dE/dP is 76.5 meV per GPa.", "The least direct gap changes by +100 meV when squeezed and by −100 meV when stretched, so its dE/d ln V is −4.99 eV and its dE/dP is 100.4 meV per GPa."]}, "run_times": {"this_property": ["r²SCAN relaxation in a fixed cell, 7 runs (34 atoms, 100 k-points): from 18 s (2 steps) to 48 s (8 steps) on 16 vCPUs (AMD EPYC), summing to 4.1 min.", "r²SCAN single point with band energies, 3 runs (34 atoms, 3×3×3 k-mesh, bands at 35 k-points): 10 to 15 s each on 16 vCPUs (AMD EPYC), summing to 35 s.", "Together these used 75 vCPU-minutes."]}}